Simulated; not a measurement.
{"material": "amorphous B₃₉H₃₃C₂₈ at 1.824 g/cm³", "family": "covalent amorphous films", "design": {"base": "B", "second": "C", "second_percent": 28, "third": "H", "third_percent": 33, "fourth": null, "fourth_percent": 0, "packing": 80}, "nominal_atomic_percent": {"B": 39.0, "C": 28.0, "H": 33.0}, "method": "One cell of this glass, which learned potentials quenched from the melt and DFT then relaxed. One cell's values scatter about the glass's. Springs hindered gas molecules from forming while it was hot, and where there is Si they also hinder any O from bonding to C or H. The density is an input. So fast a quench leaves far more dangling bonds than a real film has, and the composition may really crystallise or unmix. VASP then calculated the cells in r²SCAN+rVV10 at one k-point, without spin. A cell counts as relaxed if no force is over 0.15 eV/Å. A learned potential proposes how the ions follow a strain or a field, and directions in which it slides are pinned. That can leave one cell's modulus a fifth too high. The moduli are Voigt's averages, an upper bound. Neighbours are counted within 0.4 Å of the sum of their covalent radii but not across four-membered rings, and their means are over the atoms other than hydrogen. The mean bond length averages each kind of bond's median, and leaves out bonds to hydrogen. The formation energy is from the elements' crystals and molecules, whose runs had their own cutoff and k-meshes, with no correction. The electrons' responses are plain r²SCAN's. The spectrum is of independent electrons on a finer mesh, with the empty bands raised by HSE06's shift. The index is at 633 nm, from ε∞ in a finite field, with that spectrum's dispersion. A defect's absorption can pull a cell's index below √ε∞.", "check_against_measurements": {"summary": "Against measurements on deposited films, at their measured densities, this method's mean error, and its root-mean-square error in a change, were: Young's modulus 15% high and 31% (9 cases, and 4 with no value); index 31% high and 76% (10 cases, and 7 with no value); dielectric constant κ 4% low and 23% (13 cases, and 1 with no value). Over amorphous materials of all sorts, they were 1% high and 2% for 50 bond lengths, and 1% high and 13% for 53 coordination numbers. The index did no better than predicting no change. No formation energy or thermal conductivity was compared.", "properties": {"Young's modulus": {"bar": "missed, with an error in a change of 31%, against a bar of 22% and 143% for predicting no change", "least_change_taken_as_resolved": "37%"}, "dielectric constant κ": {"bar": "missed, with an error in a change of 23%, against a bar of 15% and 40% for predicting no change", "least_change_taken_as_resolved": "27%"}, "mean bond length": {"bar": "missed, with an error in a change of 2.7% among films, against a bar of 2% and 22% for predicting no change", "least_change_taken_as_resolved": "4%"}, "mean coordination number": {"bar": "missed, with an error in a change of 13% (15% among films), against a bar of 10% and 69% for predicting no change", "least_change_taken_as_resolved": "17%"}}, "failed": {"refractive index": "an error in a change of 76%, against a bar of 3.5% and 18% for predicting no change"}}, "atoms_in_the_cell": {"B": 51, "C": 36, "H": 43}, "density_g_per_cm3": 1.824, "youngs_modulus_gpa": 139.711, "mean_coordination": 4.299, "mean_bond_length_angstrom": 1.663, "formation_energy_ev_per_atom": 0.125, "pressure_gpa": 3.027, "static_dielectric_constant": 7.244, "refractive_index": 2.309, "bulk_modulus_gpa": 108.656, "shear_modulus_gpa": 54.333, "electronic_dielectric_constant": 6.285, "hse06_gap_between_levels_at_gamma_ev": 1.089, "failures": [], "structure_from_the_learned_potential": {"cubic_cell_side_angstrom": 9.778, "positions_angstrom": {"B": [[1.34, 8.308, 2.073], [3.764, 1.744, 3.49], [4.657, 1.493, 0.078], [2.4, 5.529, 7.957], [0.594, 7.742, 6.727], [2.407, 2.525, 4.162], [5.756, 5.524, 5.086], [9.603, 6.059, 6.321], [4.622, 7.205, 2.49], [1.332, 6.898, 8.369], [3.354, 0.099, 2.904], [9.434, 6.841, 7.886], [5.526, 9.462, 8.449], [1.31, 3.228, 7.602], [1.551, 9.684, 3.343], [2.83, 8.951, 4.384], [3.085, 4.015, 3.849], [5.06, 5.573, 2.683], [7.832, 1.484, 6.437], [2.326, 7.027, 6.903], [6.468, 7.06, 4.663], [3.735, 7.652, 4.909], [2.979, 0.3, 5.738], [4.411, 4.965, 4.144], [4.164, 0.29, 4.457], [6.394, 5.207, 9.255], [2.333, 2.172, 1.202], [1.059, 1.426, 4.05], [1.408, 9.765, 5.118], [0.423, 5.38, 8.011], [5.238, 2.081, 2.764], [8.866, 9.15, 5.172], [3.685, 1.782, 5.287], [6.132, 4.499, 3.647], [4.847, 6.679, 4.128], [1.912, 1.635, 5.607], [1.776, 4.203, 2.62], [7.371, 5.646, 4.5], [3.556, 8.685, 7.377], [5.659, 1.351, 6.998], [5.639, 5.591, 6.747], [3.487, 9.055, 0.383], [6.169, 2.837, 5.16], [7.854, 7.307, 3.419], [1.494, 5.305, 6.477], [0.523, 3.515, 0.334], [2.235, 1.405, 2.708], [0.198, 0.648, 7.26], [3.301, 5.152, 2.733], [4.835, 7.169, 8.713], [6.297, 7.361, 1.214]], "C": [[9.586, 4.418, 4.337], [6.423, 4.781, 7.754], [8.741, 5.403, 5.087], [2.364, 4.207, 6.994], [5.305, 1.144, 1.492], [1.968, 8.574, 0.644], [7.606, 0.309, 5.389], [4.724, 6.669, 7.234], [3.087, 1.723, 9.69], [3.646, 6.267, 1.775], [0.955, 1.987, 6.784], [6.885, 4.16, 0.522], [3.401, 5.495, 9.151], [4.388, 9.567, 1.645], [6.821, 9.022, 7.65], [7.106, 3.648, 7.458], [1.833, 7.146, 0.101], [9.076, 0.158, 1.861], [4.197, 8.651, 8.782], [5.585, 1.235, 8.636], [6.313, 2.886, 3.568], [3.822, 7.501, 6.463], [3.067, 6.321, 0.411], [9.061, 8.263, 3.835], [6.047, 6.709, 9.589], [1.828, 3.627, 1.171], [0.303, 3.917, 8.628], [0.297, 9.22, 6.177], [4.934, 2.388, 6.031], [5.39, 8.437, 1.997], [7.659, 6.938, 1.922], [0.468, 4.959, 3.074], [0.095, 8.965, 2.697], [7.409, 2.992, 6.167], [6.672, 0.259, 6.549], [1.308, 6.642, 5.728]], "H": [[9.413, 2.921, 0.876], [7.337, 2.668, 3.245], [7.969, 4.303, 0.595], [4.701, 3.226, 6.684], [1.031, 6.637, 0.671], [0.176, 0.36, 8.428], [8.486, 7.332, 1.318], [0.582, 4.006, 4.984], [6.335, 0.834, 1.302], [8.567, 7.312, 8.515], [8.246, 3.541, 5.734], [3.012, 2.48, 8.897], [2.586, 4.131, 0.581], [2.636, 0.847, 9.209], [1.29, 9.21, 0.068], [7.728, 9.189, 8.246], [0.144, 2.531, 6.27], [9.708, 1.761, 3.966], [6.623, 1.412, 8.936], [7.508, 3.108, 8.303], [6.568, 7.96, 5.406], [5.263, 9.658, 4.593], [4.182, 4.745, 9.259], [8.972, 3.582, 4.011], [1.54, 6.833, 4.695], [9.512, 4.913, 2.267], [3.274, 3.937, 6.492], [3.003, 0.022, 7.018], [6.024, 8.825, 2.8], [1.749, 7.357, 2.649], [0.694, 6.016, 3.169], [6.909, 8.018, 7.248], [8.49, 0.852, 2.468], [6.753, 3.117, 0.258], [8.571, 1.261, 7.421], [9.752, 7.488, 4.165], [7.134, 0.63, 4.462], [6.497, 4.314, 1.519], [7.722, 5.861, 1.813], [8.368, 9.399, 1.223], [9.712, 0.75, 1.203], [9.107, 3.514, 8.37], [6.885, 7.145, 9.019]]}}, "structure_relaxed_by_dft": {"cubic_cell_side_angstrom": 9.778, "positions_angstrom": {"B": [[1.296, 8.225, 2.006], [3.791, 1.714, 3.483], [4.619, 1.488, 0.057], [3.483, 5.202, 7.836], [0.42, 7.858, 6.755], [2.446, 2.519, 4.182], [5.794, 5.559, 5.103], [9.545, 6.126, 6.348], [4.711, 7.197, 2.492], [1.359, 6.835, 8.335], [3.336, 0.084, 2.886], [9.335, 6.963, 7.96], [5.427, 9.388, 8.343], [1.371, 3.352, 7.671], [1.535, 9.69, 3.318], [2.773, 8.935, 4.361], [3.064, 4.018, 3.892], [5.026, 5.507, 2.663], [7.757, 1.517, 6.644], [2.16, 7.243, 6.905], [6.401, 7.011, 4.52], [3.601, 7.591, 4.873], [2.954, 0.273, 5.724], [4.44, 4.89, 4.152], [4.132, 0.262, 4.453], [6.468, 5.239, 9.271], [2.318, 2.215, 1.235], [1.073, 1.449, 4.04], [1.383, 0.043, 5.097], [0.195, 5.463, 8.1], [5.247, 2.042, 2.752], [8.856, 9.144, 5.078], [3.678, 1.764, 5.278], [6.174, 4.493, 3.615], [4.715, 6.593, 4.134], [1.919, 1.671, 5.625], [1.779, 4.292, 2.691], [7.393, 5.677, 4.378], [3.5, 8.596, 7.366], [5.615, 1.467, 7.037], [5.563, 5.543, 6.745], [3.48, 8.955, 0.382], [6.186, 2.837, 5.148], [8.001, 7.22, 3.354], [1.537, 5.58, 7.021], [0.536, 3.593, 0.432], [2.231, 1.419, 2.705], [0.265, 0.731, 7.275], [3.302, 5.281, 2.889], [4.789, 7.071, 8.719], [6.353, 7.456, 1.124]], "C": [[9.616, 4.414, 4.502], [6.388, 4.764, 7.782], [8.753, 5.457, 5.129], [2.475, 4.31, 7.086], [5.296, 1.145, 1.435], [1.983, 8.424, 0.597], [7.605, 0.271, 5.32], [4.417, 6.405, 7.281], [3.057, 1.795, 9.689], [3.713, 6.251, 1.798], [0.971, 2.098, 6.821], [6.942, 4.187, 0.535], [3.716, 5.254, 9.367], [4.344, 9.538, 1.615], [6.618, 8.926, 7.384], [7.106, 3.66, 7.509], [1.925, 6.949, 0.057], [9.084, 0.178, 1.844], [4.176, 8.575, 8.784], [5.513, 1.17, 8.575], [6.353, 2.848, 3.566], [3.716, 7.456, 6.414], [3.203, 6.202, 0.41], [9.136, 8.225, 3.809], [6.097, 6.751, 9.529], [1.852, 3.705, 1.247], [0.311, 3.979, 8.717], [0.216, 9.347, 6.156], [4.918, 2.404, 6.016], [5.426, 8.462, 1.951], [7.699, 7.022, 1.849], [0.383, 4.904, 3.15], [0.124, 8.96, 2.642], [7.393, 2.974, 6.199], [6.767, 0.271, 6.442], [1.208, 6.649, 5.842]], "H": [[9.422, 3.006, 0.988], [7.386, 2.692, 3.217], [8.034, 4.157, 0.477], [4.596, 3.243, 6.642], [1.17, 6.408, 0.662], [0.204, 0.414, 8.44], [8.52, 7.477, 1.269], [0.665, 4.115, 5.143], [6.319, 0.805, 1.219], [8.528, 7.547, 8.604], [8.3, 3.443, 5.822], [2.989, 2.568, 8.904], [2.591, 4.193, 0.616], [2.599, 0.916, 9.206], [1.337, 9.044, 9.732], [7.523, 8.875, 8.02], [0.15, 2.596, 6.274], [9.72, 1.811, 3.962], [6.584, 1.185, 8.876], [7.551, 3.154, 8.36], [6.468, 8.191, 4.618], [5.227, 9.63, 4.604], [4.481, 4.601, 0.02], [9.045, 3.523, 4.242], [1.489, 6.607, 4.8], [9.4, 4.686, 2.396], [2.83, 4.04, 6.095], [3.004, 9.773, 7.019], [6.061, 8.892, 2.732], [1.706, 7.301, 2.638], [0.503, 5.99, 3.125], [6.558, 7.957, 6.877], [8.569, 0.917, 2.468], [6.616, 3.162, 0.337], [8.458, 1.291, 7.62], [0.136, 7.572, 4.2], [7.465, 1.039, 4.55], [6.699, 4.412, 1.568], [7.771, 5.95, 1.652], [8.313, 9.449, 1.253], [9.713, 0.737, 1.146], [9.143, 3.488, 8.485], [6.893, 7.181, 8.897]]}}, "run_times": ["melt and quenches on learned NEPs in LAMMPS, and an anneal on PET-MAD-S 1.6, 6 runs (130 to 131 atoms): 8,494 to 15,419 s each on 4 vCPUs (AMD EPYC).", "r²SCAN+rVV10 relaxation in VASP, 6 runs (130 to 131 atoms): 406 to 1,091 s each on 16 vCPUs (AMD EPYC, Intel Xeon).", "r²SCAN response to a field in VASP, 4 runs (130 to 131 atoms): 639 to 1,154 s each on 16 vCPUs (AMD EPYC, Intel Xeon).", "r²SCAN+rVV10 force constants in VASP, 3 runs (130 to 131 atoms): 525 to 842 s each on 16 vCPUs (AMD EPYC, Intel Xeon).", "r²SCAN+rVV10 elastic constants in VASP, 6 runs (130 to 131 atoms): 574 to 1,433 s each on 16 vCPUs (AMD EPYC, Intel Xeon).", "HSE06 levels in VASP, 4 runs (130 to 131 atoms): 77 to 121 s each on 16 vCPUs (AMD EPYC, Intel Xeon).", "r²SCAN optical spectrum in VASP, 4 runs (130 to 131 atoms): 196 to 479 s each on 16 vCPUs (AMD EPYC).", "r²SCAN+rVV10 force constants in VASP, with no result: 293 s on 16 vCPUs (Intel Xeon)."]}